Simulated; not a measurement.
{"formula": "CePtH5", "space_group": "Imm2", "property": "orbital make-up of the electronic states", "method": {"name": "r²SCAN, with Löwdin's projections of the states", "program": "our DFT code", "known_error": "In our tests on 61 crystals, our DFT code and VASP agreed within 0.05 eV on a centre and 1 point on a share nine times in ten, but another choice of orbitals often changes a share by 10 to 60% of itself, and typically moves a centre by 0.1 eV, or by 0.3 for an early metal's d and 0.7 for a metal's p."}, "notes": ["Our DFT code projects the states on free atoms' orbitals, made orthogonal by Löwdin's method, and our own script averages over energy, so counts and shares are approximate.", "A shell's centre is the mean energy of the middle 80% of its filled states, over all its element's atoms, and its marks are the means around their 10% and 90% points. Its count includes its share of the bonds, so a formally empty shell has one too.", "Energies are from the valence-band top, and states are counted down to −12 eV, or −17 for Ce 5d. A shell may have gaps between its marks, so its centre is a mean and needn't be a level. Weight in a distant band can pull a mark far out, and the centre too.", "The shares of the highest filled and the lowest empty state are means over any states that are degenerate with them. Those within 0.3 eV can differ, since a flatter band nearby can outweigh that state.", "The rest of the states lies in shells that aren't named, such as most elements' outer s, or in no orbital, as between the atoms. Most metals' empty p shells aren't projected on, so their neighbours' counts and shares take in part of that weight.", "The d shell of Ce is wide enough to take in part of the neighbours' states, so its weight in the filled states can be too high.", "These states are calculated without spin–orbit coupling, which would split Ce 4f and Pt 5d.", "The remaining notes are on the crystal's structure and ground state.", "r²SCAN leaves the 4f electron of trivalent Ce at the Fermi level, which can make an insulator a metal. A partly filled 4f shell has several states in r²SCAN, and a calculation can end in one that is up to 0.1 eV per atom above the lowest.", "Beside the open 4f shell of trivalent Ce, Eu or Yb, the gap in r²SCAN usually opens at the 4f levels, and was 4 to 8 times too narrow in our tests on five oxides.", "r²SCAN can choose the wrong magnetic order, or give one to a crystal that really has none."], "values": {"filled_shells": {"Ce 5d": {"electrons_per_atom": 1.8, "centre_eV": -4.17, "lower_mark_eV": -7.8, "upper_mark_eV": -0.9}, "Ce 4f": {"electrons_per_atom": 1.2, "centre_eV": -0.62, "lower_mark_eV": -2.5, "upper_mark_eV": -0.5}, "Pt 5d": {"electrons_per_atom": 8.8, "centre_eV": -4.97, "lower_mark_eV": -8.0, "upper_mark_eV": -3.1}, "H 1s": {"electrons_per_atom": 1.1, "centre_eV": -5.63, "lower_mark_eV": -8.6, "upper_mark_eV": -2.7}}, "shares_within_0.3_eV_of_the_valence_band_top_percent": {"Ce 4f": 37, "Pt 5d": 23, "H 1s": 17, "Ce 5d": 16, "the rest": 6}, "shares_within_0.3_eV_of_the_conduction_band_bottom_percent": {"Ce 4f": 75, "Ce 5d": 11, "Pt 5d": 8, "H 1s": 4, "the rest": 1}, "shares_of_the_highest_filled_state_percent": {"Ce 4f": 57, "Pt 5d": 18, "H 1s": 15, "Ce 5d": 6, "the rest": 5}, "shares_of_the_lowest_empty_state_percent": {"Ce 5d": 50, "Pt 5d": 35, "H 1s": 13, "Ce 4f": 1, "the rest": 1}}, "structure": {"cell": {"a": 4.563, "b": 6.71, "c": 4.7}, "sites": [["Ce", "2a", 0, 0, 0], ["Pt", "2b", 0, 0.5, -0.0115], ["H", "2b", 0, 0.5, 0.3669], ["H", "8e", 0.2377, 0.1665, 0.468]], "relaxed_in": "r²SCAN", "starting_structure": "a guess, made by putting other elements into another crystal's structure, and relaxing or resizing it with learned potentials"}, "ground_state": {"method": "r²SCAN", "program": "our DFT code", "energy_above_hull_meV_per_atom": 0, "magnetic_order": "antiferromagnetic"}, "run_times": {"this_property": ["Our DFT code, r²SCAN single point with density of states (14 atoms, 180 k-points, 1,296-point k-mesh for the density of states, spin-polarised): 53 s on 16 vCPUs (Intel Xeon)."]}}